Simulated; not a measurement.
{"formula": "VNi7", "space_group": "P-6m2", "property": "magnetic moments under pressure", "method": {"name": "r²SCAN, from cells of slightly less and more volume with the shape and atoms relaxed, at 0 K", "program": "dft", "known_error": "In our tests of r²SCAN on three strongly magnetic metals, the net moment's fall with pressure was within 12% of the measured one in two of them, but three times too small in YFe₂, and in 29 crystals whose d ln m/d ln V was 1 or more, another meta-GGA found no magnetic order in half, and typically differed by a factor of two in the rest."}, "notes": ["The remaining notes are on the crystal's structure and ground state.", "r²SCAN can give a metal moments that are too large, or that the real one lacks, and can choose the wrong order."], "caution": "The crystal's structure or ground state is in some doubt; see the notes after the results.", "values": {"log_moment_slope_with_log_volume": 5.96, "hydrostatic_bulk_modulus_GPa": 224}, "structure": {"cell": {"a": 4.955, "c": 4.013}, "sites": [["V", "1a", 0, 0, 0], ["Ni", "1d", "1/3", "2/3", 0.5], ["Ni", "3j", 0.499, 0.501, 0], ["Ni", "3k", 0.832, 0.168, 0.5]], "relaxed_in": "r²SCAN", "starting_structure": "a calculated one from the Alexandria database"}, "ground_state": {"method": "r²SCAN", "program": "dft", "energy_above_hull_meV_per_atom": 69, "magnetic_order": "ferrimagnetic", "kind_of_order_is_decided_in_this_method": false}, "notes_on_the_results": {"notes": ["With 2% less and more volume (steps of 0.02 in ln V), and the shape and atoms relaxed, in the same magnetic order, the pressure changes by +4.72 and −4.24 GPa, which is a bulk modulus of 224 GPa. Each 1% of volume changes a by 0.33% and c by 0.34%.", "The integral of the spin density's size, which is 0.35 μB per atom, changes by −10.86% when squeezed and by +12.97% when stretched, so d ln m/d ln V is 5.96. The net moment changes by −0.092 and +0.090 μB per formula unit.", "The remaining notes are on the crystal's structure and ground state.", "The magnetic order is undecided, since the lowest states are too close to rank with confidence."]}, "run_times": {"this_property": ["r²SCAN relaxation in a fixed cell, 7 runs (8 atoms, 1,200 k-points, spin-polarised): from 15 s (3 steps) to 40 s (2 steps) on 16 vCPUs, summing to 2.8 min."]}}